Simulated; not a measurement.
{"formula": "WSe2", "space_group": "P6_3/mmc", "property": "point defect", "of": {"defect": "interstitial Ar"}, "method": {"name": "HSE06 supercell at one k-point, with the atoms relaxed from where r²SCAN+rVV10 left them after a search in PBEsol, and corrected for its size", "program": "VASP 6.6.1, with our DFT code for the band gap and the permittivities, and pydefect 0.10.1 for the correction", "known_error": "This sort of defect wasn't checked systematically, but donors' levels deeper than 0.1 eV were 0.3 eV from measured ones on average, and anion vacancies' 0.5 eV; those tests had no relaxation in the hybrid. This method failed a later check on impurities of many sorts, though it would have passed without the cases in Ge. It missed 11 of 52 measured levels, and we allowed at most a fifth. With each missed one put at a band edge, it was off by 17% of the gap on average, and a guess of mid-gap by 24%. That leaves out 54 more, which it hadn't settled or hadn't been run for. Of the 33 in hosts other than Ge it missed 2, and was off by 9%, against that guess's 24%."}, "notes": ["Charges from +2 to −2 were calculated, in a supercell of 54 atoms whose images lie 9.9 Å apart. There, at one mean-value k-point, away from Γ, VASP relaxed 14 defect structures with PBEsol, and then, with r²SCAN+rVV10, the best at each charge that the defect held. A relaxation stops, often at its first step in the second functional, once it is predicted to gain under 4 meV more in the first or 8 meV in the second, and that gain is counted. One that runs out of steps may have up to 50 meV left. The size correction (after Kumagai and Oba) uses a static permittivity of 6.4 to 14.6 by axis.", "Only its likeliest places were calculated, so a lower one may have been missed. Only the nearest neighbours are listed, so longer bonds may be left out.", "The remaining notes are on the crystal's structure and ground state.", "The gap in r²SCAN+rVV10 is typically 20 to 30% too narrow, by our tests."], "caution": "Some of these results are doubtful; see the notes after them.", "values": {"stable_charges": null, "transition_levels": null}, "structure": {"cell": {"a": 3.3, "c": 13.149}, "sites": [["W", "2c", "1/3", "2/3", 0.25], ["Se", "4f", "1/3", "2/3", 0.6233]], "relaxed_in": "r²SCAN+rVV10", "starting_structure": "a measured one from the Crystallography Open Database"}, "ground_state": {"method": "r²SCAN+rVV10", "program": "our DFT code", "energy_above_hull_meV_per_atom": 0, "magnetic_order": "none"}, "notes_on_the_results": {"notes": ["The defect's levels aren't settled, since at a charge of +2 the whole cell rearranged. Started from the same rearrangement, the perfect supercell gains nothing that matters in PBEsol, so the rearrangement is the defect's own, and reaches too far for this cell. The study goes on without counting those runs of the defect, so none of the numbers below is settled.", "VASP then relaxed the perfect cell and three of the defect's structures in HSE06, on the same lattice but without dispersion forces. The perfect cell's atoms moved by up to 0.02 Å, which gained 0.13 eV, and the defect's structures were given the same moves beforehand. The valence-band top is the perfect cell's highest level, moved by r²SCAN's step from its k-point to the true top. The gap of 1.52 eV is HSE06's by our DFT code on r²SCAN's structure, plus the 0.02 eV by which relaxing widened it at the cell's k-point. These values leave out spin–orbit coupling, which narrows the ground state's gap by 0.08 eV.", "The states that are counted give no level in the gap.", "Counting from the valence-band top, the study from r²SCAN+rVV10's energies, in HSE06's gap of 1.50 eV on r²SCAN's structure, has no level in the gap.", "At a charge of 0, it has 6 Se at 2.77 Å.", "The defect's own relaxation in HSE06 gained 0.02 eV at +2, 0.02 eV at +1 and 0.01 eV at 0.", "At a charge of +2 at least one starting structure didn't settle, or rearranged the whole cell, and is left out.", "No functional gave this defect settled charges or levels, so there are none to compare.", "Across a series of dopants between the atoms in this crystal, r²SCAN+rVV10, HSE06 and DD-RSH-CAM mostly agree on the trend of the levels that all three give as values. Among 8 dopants, 18 pairs of those levels have the same charges and lie at least 5% of the gap apart in some functional, and all three put 17 of these pairs in the same order. That leaves out any level that one of them doesn't settle, on which they may agree less. On whether a dopant can turn positive, negative, both or neither anywhere in the gap, they agree for 10 of the 11 whose stable charges all three give."]}, "run_times": {"this_property": ["Our DFT code, r²SCAN single point, 2 runs (6 atoms): 4 s (363 k-points) and 6 s (98 k-points) on 4 vCPUs.", "Our DFT code, r²SCAN single point with band energies, 3 runs (6 atoms): from 4 s (98 k-points, bands at 27 k-points) to 15 s (243 k-points, bands at 4 k-points) on 4 vCPUs, summing to 28 s.", "Our DFT code, HSE06 single point with band energies (6 atoms, 128 k-points, bands at 3 k-points): 21 s on 16 vCPUs (AMD EPYC).", "Our DFT code, r²SCAN DFPT Γ-point phonons, permittivity and Born charges with their ground state (6 atoms, 128 k-points, further k-points of its own for the field's response): 44 s on 4 vCPUs (AMD EPYC 9R45).", "pydefect, finite-size charge corrections, 16 runs: 2 to 3 s each on 4 vCPUs, summing to 36 s.", "Its runs, timed or not, include those on the perfect crystal, and the semilocal search for the defect's structures."]}}